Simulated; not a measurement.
{"formula": "Zr3Ni6Si5", "space_group": "Pmmn", "property": "Bader charges", "method": {"name": "r²SCAN, with Bader's analysis of the density", "program": "our DFT code", "known_error": "In our tests on over 100 crystals, our DFT code's and VASP's mean charges of an element differed by 0.01 e in the median, and by about 0.3 e at most, in perchlorates, where our DFT code's match a calculation with all the electrons."}, "notes": ["Sites are numbered by element in the order of the structure's list, and are given only where an element's atoms differ by 0.05 e or more.", "A Bader charge is not an oxidation state: in a salt it's usually smaller, and in an alloy it also counts how the atoms share the space.", "Our own script averages the atoms' charges, and gives any maximum of the density on a bond between two like atoms of a non-metal or metalloid to those atoms.", "Electrons between the atoms, as in an electride, count as an atom's unless the density has a maximum there."], "structure": {"origin_choice": 2, "cell": {"a": 3.8, "b": 11.561, "c": 8.574}, "sites": [["Zr", "2a", 0.25, 0.25, 0.2492], ["Zr", "4e", 0.25, 0.5715, 0.2594], ["Ni", "2b", 0.25, 0.75, 0.0358], ["Ni", "2b", 0.25, 0.75, 0.4878], ["Ni", "4e", 0.25, 0.0908, 0.5048], ["Ni", "4e", 0.25, 0.5605, 0.9144], ["Si", "2a", 0.25, 0.25, 0.6789], ["Si", "4e", 0.25, 0.1339, 0.965], ["Si", "4e", 0.25, 0.5867, 0.6443]], "relaxed_in": "r²SCAN", "starting_structure": "a calculated one from the Alexandria database"}, "values": {"mean_charges_e": {"Zr": 1.68, "Ni": -0.6, "Si": -0.28}, "charges_of_unlike_sites_e": {"Ni1": -0.57, "Ni2": -0.54, "Ni3": -0.63, "Ni4": -0.62, "Si1": -0.32, "Si2": -0.17, "Si3": -0.37}, "mean_basin_volumes_Å3": {"Zr": 13.0, "Ni": 12.9, "Si": 14.4}}, "ground_state": {"method": "r²SCAN", "program": "our DFT code", "energy_above_hull_meV_per_atom": 25, "magnetic_order": "none"}, "run_times": {"this_property": ["Our DFT code, r²SCAN single point with Bader charges (28 atoms, 216 k-points): 30 s on 16 vCPUs (AMD EPYC)."]}}